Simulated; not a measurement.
{"material": "amorphous Si₄₈Se₂₉Te₂₃", "nominal_atomic_percent": {"Se": 29.0, "Si": 48.0, "Te": 23.0}, "how_its_cells_were_made": "A learned potential (a NEP) cooled 6 melts of about 100 atoms (starting temperature 1200 K) at 0.7 K/ps, under 0.3 GPa, and another, PET-MAD, annealed them. VASP, in r²SCAN+rVV10 without spin, then relaxed each glass's atoms and volume at 0 K. The melts were cooled under a load, which was chosen to bring six trial glasses near their measured densities. So fast a quench leaves more disorder than a real glass has, and the composition may really crystallise or unmix.", "cells": 6, "density": {"method": "The volume that VASP's r²SCAN+rVV10 gave after the learned potential's quench.", "known_error": "It was about 4% under the measured density in 32 chalcogenide glasses and films.", "g_per_cm3": 3.63}, "thermal_conductivity": {"method": "Calculated by the harmonic theory of Allen and Feldman, in r²SCAN+rVV10 without spin, by our plane-wave PAW DFT code. That relaxed each cell's atoms again at its volume, to 0.003 eV/Å, and found its force constants by perturbation theory, at 300 eV and Γ. They were interpolated to 4×4×4 wavevectors, with the long-ranged forces of the Born charges. Those forces are left out in cell 6, where the filled and empty levels at that k-point, which may be a defect's, lie within 0.5 eV, and the levels there are smeared by 0.05 eV. A mode's diffusivity sums its couplings to the others by the heat flux, and we gave that sum's delta function a Gaussian's standard deviation of 0.53 to 0.56 meV, which is four spacings of the lower half of the modes. The modes have Bose–Einstein statistics, and the structure is frozen at every temperature. Anharmonicity, the long free paths of sound waves, any electrons' heat and a film's interfaces are left out.", "known_error": "It usually reads low, and it failed its check on changes. For about 35 chalcogenide glasses and films at room temperature, it gave a median of about 0.75 of the measured value, and 0.6 to 1.15 for eight in ten. Most bulk selenides read about 0.7, as did Ge₂Sb₂Te₅, the best-measured film, while one laboratory's films and two Te-rich glasses mostly read high. It followed the changes among bulk Ge–Ga–Se glasses, but among like tellurides it did worse than assuming none. Other temperatures are unchecked, and many such glasses soften or crystallise below 600 K.", "numerical_tests": "In tests on about ten chalcogenide cells, another k-point moved the value at 300 K by up to 4%, and the recommended 500 eV by about 1% at most. Leaving out the Born charges' forces lowered it by 2 to 6%. VASP's force constants, with our own sum, gave 7% more in one cell. Twice the atoms moved GeSe₂'s by −1 ± 3%.", "at_300_k_w_per_m_k": 0.161, "its_standard_error_over_the_cells": 0.005, "by_cell_at_300_k_w_per_m_k": {"1": 0.174, "2": 0.169, "3": 0.141, "4": 0.155, "5": 0.171, "6": 0.154}, "thermal_diffusivity_at_300_k_mm2_per_s": 0.132, "by_temperature_w_per_m_k": {"100 K": 0.13, "150 K": 0.145, "200 K": 0.153, "250 K": 0.158, "300 K": 0.161, "400 K": 0.164, "500 K": 0.166, "600 K": 0.167}}, "minimum_thermal_conductivity": {"method": "Cahill and Pohl's formula, for comparison, with the speeds of sound from Voigt's averages of VASP's r²SCAN+rVV10 elastic constants. For those a learned potential proposed how the ions follow a strain.", "known_error": "It reads high. For about 35 chalcogenides, the value at 300 K was a median 1.3 times the measured one, and 1.1 to 2.1 for eight in ten. Such cells' Young's moduli average about 14% under the measured ones, so the speeds are probably a little low.", "longitudinal_and_transverse_speeds_km_per_s": [3.04, 1.76], "at_300_k_w_per_m_k": 0.37, "at_high_temperature_w_per_m_k": 0.38}, "thermodynamics": {"method": "Our harmonic sums over the same r²SCAN+rVV10 modes of our DFT code, at constant volume.", "known_error": "They weren't checked against measurements. They leave out anharmonicity, expansion, the glass transition and the configurational entropy.", "heat_capacity_j_per_g_k": {"100 K": 0.204, "150 K": 0.259, "200 K": 0.296, "250 K": 0.319, "300 K": 0.335, "400 K": 0.352, "500 K": 0.362, "600 K": 0.367}, "vibrational_entropy_at_300_k_j_per_k_and_mole_of_atoms": 33.2, "zero_point_energy_mev_per_atom": 41.1}, "vibrations": {"method": "Our sums over the same harmonic r²SCAN+rVV10 modes and Allen–Feldman diffusivities of our DFT code, with the cells pooled. A participation ratio is 1 where all atoms share a mode's energy equally.", "known_error": "They weren't checked against measurements. In four cells of various glasses, VASP's wavenumbers agreed within about 5 cm⁻¹ (root mean square). So small a cell describes the lowest band poorly, and overstates a localised mode's participation ratio.", "columns": ["per cent of the modes", "their mean diffusivity in mm²/s", "per cent of the conductivity at 300 K", "their mean participation ratio at Γ", "per cent of the infrared intensity at Γ, by the Born charges of cells 1, 2, 3, 4 and 5"], "by_wavenumber_per_cm": {"0 to 50": [10.8, 0.341, 31.7, 0.23, 0.5], "50 to 100": [21.4, 0.194, 35.1, 0.31, 2.1], "100 to 150": [15.1, 0.114, 14.5, 0.31, 2.7], "150 to 200": [7.8, 0.07, 4.4, 0.25, 3.4], "200 to 250": [4.4, 0.046, 1.6, 0.19, 5.8], "250 to 300": [4.4, 0.044, 1.5, 0.18, 9.4], "300 to 350": [7.1, 0.05, 2.5, 0.13, 24.1], "350 to 400": [9.3, 0.071, 4.4, 0.17, 32.5], "400 to 450": [9.6, 0.055, 3.3, 0.16, 12.3], "450 to 500": [7.0, 0.025, 1.0, 0.11, 5.4], "500 to 550": [3.0, 0.011, 0.2, 0.06, 1.9]}}, "dielectric_response": {"method": "Perturbation theory in r²SCAN+rVV10 by our DFT code, on one shifted k-point, with the ions' part from the harmonic modes at Γ. One soft mode can dominate that part in a cell, so these are medians over cells 1, 2, 3, 4 and 5.", "known_error": "These weren't checked against measurements, and defect levels in a quenched cell's gap can inflate them. In 99 chalcogenide cells the electronic constant was a median 6% above that of a method in VASP, and the static one 9%. In cell 2, the program warned that the k-points may be too few for this response.", "electronic_dielectric_constant": 7.67, "static_dielectric_constant": 9.56, "mean_born_charges_e": {"Se": -1.39, "Si": 1.27, "Te": -0.88}}, "run_times": ["r²SCAN+rVV10 relaxation, perturbation theory with a field and Allen–Feldman sums in our DFT code, 5 runs (100 atoms): 690 to 894 s each on 16 vCPUs (AMD EPYC).", "r²SCAN+rVV10 relaxation, perturbation theory and Allen–Feldman sums in our DFT code (100 atoms): 613 s on 16 vCPUs (AMD EPYC)."]}